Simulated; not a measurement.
{"formula": "AcSeI", "space_group": "P4/nmm", "property": "refractive index and optical absorption", "method": {"name": "r²SCAN+rVV10 by independent particles, moved to HSE06's gap, without excitons, local fields, phonons or spin–orbit coupling", "program": "dft", "known_error": "In our tests on 54 crystals with direct gaps over 1.2 eV, it missed the refractive index measured below the gap by 3% on average, while Abbe numbers were about a quarter too high, and absorption near the edge was often only half the measured."}, "notes": ["If p, d or f levels of I form a band edge, spin–orbit coupling mixes them, which can brighten a weak or forbidden transition, though not one that parity forbids, and can shrink the spread between polarisations.", "The onsets share the error of HSE06's gap. In our tests on 150 semiconductors to which it gave 1 to 4 eV, HSE06 missed the measured gap by 0.3 eV on average, and was up to about 1 eV too narrow in ionic ones.", "The remaining notes are on the crystal's structure and ground state.", "The gap in r²SCAN+rVV10 is typically 20 to 30% too narrow, by our tests."], "caution": "The crystal's structure or ground state is in some doubt; see the notes after the results.", "structure": {"origin_choice": 2, "cell": {"a": 5.404, "c": 7.699}, "sites": [["Ac", "2c", 0.25, 0.25, 0.1975], ["Se", "2a", 0.75, 0.25, 0], ["I", "2b", 0.75, 0.25, 0.5]], "relaxed_in": "r²SCAN+rVV10", "starting_structure": "a calculated one from the Alexandria database"}, "values": {"refractive_index_at_long_wavelengths": 2.29, "electronic_permittivity": 5.25, "refractive_index_at_589_nm": 2.4, "refractive_index_at_589_nm_by_polarisation": {"across c": 2.43, "along c": 2.35}, "birefringence_at_long_wavelengths": 0.064, "birefringence_at_589_nm": 0.083, "abbe_number": 16, "onset_of_direct_absorption_at_1_per_μm_eV": 3.69, "onset_above_band_gap_eV": 0.3, "onset_of_direct_absorption_at_10_per_μm_eV": 3.92, "direct_absorption_at_589_nm_per_μm": 0, "efficiency_of_an_ideal_solar_cell_0.5_μm_thick_by_direct_absorption_percent": 0.6}, "ground_state": {"method": "r²SCAN+rVV10", "program": "dft", "energy_above_hull_meV_per_atom": 57, "magnetic_order": "none"}, "notes_on_the_results": {"notes": ["Every transition is moved up by 0.48 eV, which makes the least direct gap 3.46 eV, as in HSE06. The band gap in HSE06 is 3.38 eV, and without phonons nothing is absorbed between the two.", "The transition across r²SCAN+rVV10's least direct gap, at M, is forbidden or nearly so: its Kane energy 2|p|²/m is under 0.01 eV. The first transition at that point whose mean Kane energy is 1 eV or more lies 0.19 eV higher.", "Some polarisation reaches 1 per μm at 3.67 eV, and at 3.95 eV all of them do, a spread of 0.28 eV. By axis, it is first reached at 3.67 eV across c and 3.95 eV along c.", "Up to 10 eV, the mean ε₂, smoothed by 0.1 eV, has peaks of 11 at 5.8 eV and 9.7 at 6.7 eV.", "The remaining notes are on the crystal's structure and ground state.", "The crystal's relaxation began in space group P2_1/m with 6 atoms in the primitive cell, and ended within 0.03 Å of the higher symmetry of space group P4/nmm.", "The crystal's strongest bonds, judged by their lengths, formed layers before its relaxation, and now form a three-dimensional network."]}, "run_times": {"this_property": ["HSE06 single point with band energies (6 atoms, 54 k-points, bands at 6 k-points): 30 s on 16 vCPUs (Intel Xeon).", "r²SCAN+rVV10 single point with independent-particle optics, 2 runs (6 atoms, 72 k-points): 50 s (1 k-point for the optics, 40 empty bands) and 12 min (63 empty bands, k·p interpolation between the k-points) on 4 vCPUs (Intel Xeon).", "Together these used 59 vCPU-minutes."]}}